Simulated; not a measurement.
{"formula": "Sc2IrPd3Si4", "space_group": "P-4m2", "property": "electric field gradients and quadrupole couplings", "method": {"name": "r²SCAN", "program": "our DFT code", "known_error": "These runs use's own PAW data, which differ from the ground state's."}, "notes": ["The gradients are for atoms at rest. Vzz is the tensor's principal value of largest size. A coupling is the size of eQVzz/h, for the isotope's tabulated quadrupole moment Q (Stone, IAEA, INDC(NDS)-0833, 2021). A site's number counts its element's sites in the structure's order.", "Spin–orbit coupling is left out, which can move the gradients at and beside Ir. In our tests it moved some heavy elements' by next to nothing, and Bi's in Bi₂Se₃ by over half."], "caution": "Some of these results are doubtful; see the notes after them.", "structure": {"cell": {"a": 3.912, "c": 10.401}, "sites": [["Sc", "2g", 0, 0.5, 0.241], ["Pd", "1a", 0, 0, 0], ["Pd", "2g", 0, 0.5, 0.6388], ["Ir", "1b", 0.5, 0.5, 0], ["Si", "1c", 0.5, 0.5, 0.5], ["Si", "1d", 0, 0, 0.5], ["Si", "2g", 0, 0.5, 0.8637]], "relaxed_in": "r²SCAN", "starting_structure": "a guess, made by putting other elements into a known structure and scaling its cell"}, "values": {"sites": {"Sc": {"Vzz_1e21_V_per_m2": 1.63, "asymmetry": 0.03, "isotope": "45Sc", "quadrupole_coupling_size_MHz": 8.67, "highest_NQR_line_MHz": 1.86}, "Pd1": {"Vzz_1e21_V_per_m2": 1.89, "asymmetry": 0.0, "isotope": "105Pd", "quadrupole_coupling_size_MHz": 30.1, "highest_NQR_line_MHz": 9.03}, "Pd2": {"Vzz_1e21_V_per_m2": -3.46, "asymmetry": 0.2, "isotope": "105Pd", "quadrupole_coupling_size_MHz": 55.1, "highest_NQR_line_MHz": 16.4}, "Ir": {"Vzz_1e21_V_per_m2": -6.53, "asymmetry": 0.0, "Vzz_axis": "along c", "isotope": "191Ir", "quadrupole_coupling_size_MHz": 129, "highest_NQR_line_MHz": 64.4}, "Si1": {"Vzz_1e21_V_per_m2": -2.66, "asymmetry": 0.0}, "Si2": {"Vzz_1e21_V_per_m2": -2.51, "asymmetry": 0.0}, "Si3": {"Vzz_1e21_V_per_m2": 1.96, "asymmetry": 0.97}}}, "ground_state": {"method": "r²SCAN", "program": "our DFT code", "energy_above_hull_meV_per_atom": 75, "magnetic_order": "none"}, "notes_on_the_results": {"notes": ["By Löwdin's projections in our DFT code, Ir's d orbitals hold 8.12 electrons, and dxy + dx²−y² − (dxz + dyz)/2 − dz² is −0.06, with z along the axis of Vzz. These counts move charge from anions to cations, so they compare only between sites with like neighbours, and to about 0.03 electron. A positive imbalance makes Vzz more positive, but uneven p orbitals, which aren't counted, often outweigh it.", "The gradient at Pd1 and Pd2 is what is left of large parts that cancel. In our repeats of gradients over 0.3 × 10²¹ V/m² that passed our other checks, our DFT code's and VASP's sizes differed by over a quarter at 3 of 36 sites of Pd.", "The gradient at Ir is less sure than the known error says.", "At Sc, Pd1, Pd2, Si1, Si2 and Si3, a coarser mesh of k-points may change the gradient by up to a quarter, or by 0.04 × 10²¹ V/m² where it is small.", "Where the asymmetry is near 1, Vzz's sign and axis say little."]}, "run_times": {"this_property": ["Our DFT code, r²SCAN single point with electric field gradients (10 atoms, 2,420 k-points): 55 s on 4 vCPUs (Intel Xeon).", "Our DFT code, r²SCAN single point with electric field gradients on a coarser k-mesh as a check (10 atoms, 1,152 k-points): 30 s on 4 vCPUs (Intel Xeon).", "Our DFT code, r²SCAN single point (10 atoms, 588 k-points): 20 s on 4 vCPUs (AMD EPYC).", "Together these used 7.0 vCPU-minutes."]}}